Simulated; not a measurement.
{"formula": "Sr6SeS5", "space_group": "C2/m", "property": "point defect", "of": {"defect": "interstitial H"}, "method": {"name": "HSE06 supercell at one k-point, with the atoms held where r²SCAN+rVV10 left them after a search in PBEsol, and corrected for its size", "program": "VASP 6.6.1, with our DFT code for the band gap and the permittivities, and pydefect 0.10.1 for the correction", "known_error": "Hydrogen's levels were 0.09 eV from measured ones on average in eight semiconductors, though in wide gaps it came out deep where a shallow state is also seen."}, "notes": ["Charges from +1 to −1 were calculated, in a supercell of 48 atoms whose images lie 11.3 Å apart. There, at one mean-value k-point, away from Γ, VASP relaxed twelve defect structures with PBEsol, and then, with r²SCAN+rVV10, the best at each charge that the defect held. A relaxation stops, often at its first step in the second functional, once it is predicted to gain under 4 meV more in the first or 8 meV in the second, and that gain is counted. One that runs out of steps may have up to 50 meV left. The size correction (after Kumagai and Oba) uses a static permittivity of 10.3.", "Only its likeliest places were calculated, so a lower one may have been missed. Only the nearest neighbours are listed, so longer bonds may be left out.", "The remaining notes are on the crystal's structure and ground state.", "The gap in r²SCAN+rVV10 is typically 20 to 30% too narrow, by our tests."], "caution": "Some of these results are doubtful; see the notes after them.", "structure": {"cell": {"a": 7.416, "b": 12.844, "c": 7.414, "beta": 109.48}, "sites": [["Sr", "4i", 0.2543, 0, 0.7466], ["Sr", "8j", 0.2464, 0.3306, 0.7477], ["Se", "2a", 0, 0, 0], ["S", "2d", 0, 0.5, 0.5], ["S", "4g", 0, 0.3333, 0], ["S", "4h", 0, 0.1659, 0.5]], "relaxed_in": "r²SCAN+rVV10", "starting_structure": "a calculated one from the Alexandria database"}, "values": {"host_band_gap_eV": 3.35, "stable_charges": [1, -1], "transition_levels": [{"charges": "+1/-1", "above_valence_band_eV": 2.13, "below_conduction_band_eV": 1.23}]}, "ground_state": {"method": "r²SCAN+rVV10", "program": "our DFT code", "energy_above_hull_meV_per_atom": 4, "magnetic_order": "none"}, "notes_on_the_results": {"notes": ["VASP then ran HSE06 on four of the defect's structures and on the perfect cell, with the atoms held. Those are the states that were stable in r²SCAN or might become so, and the hybrid hasn't tested any other charge. The valence-band top is the perfect cell's highest level, moved by r²SCAN's step from its k-point to the true top, and the gap of 3.4 eV is HSE06's by our DFT code.", "As the Fermi level rises through the gap, the defect's charge goes from +1 to −1. (+1/−1) lies 2.13 eV above the valence-band top and 1.23 eV below the conduction-band bottom. It takes more than one electron at once (negative U), and there the charge 0 lies 0.70 eV higher.", "Counting from the valence-band top, the study from r²SCAN+rVV10's energies, in the same gap, has (+1/−1) at 2.05 eV.", "At a charge of +1, it has 1 S at 1.36 Å. At a charge of −1, it has 4 Sr at 2.41 Å and 4 S at 2.83 Å.", "HSE06 often makes so wide a gap too narrow, by a few tenths of an eV or, in the widest, by over 2 eV, so levels may lie further from one edge or both than is given, and one just inside the true gap may be missed."]}, "run_times": {"this_property": ["Our DFT code, r²SCAN single point, 2 runs (12 atoms): 9 s (3×3×3 k-mesh) and 21 s (5×5×5 k-mesh) on 4 vCPUs (AMD EPYC).", "Our DFT code, r²SCAN single point with band energies (12 atoms, 3×3×3 k-mesh, bands at 77 k-points): 9 s on 16 vCPUs (AMD EPYC).", "Our DFT code, r²SCAN single point with band energies, 2 runs (12 atoms, 3×3×3 k-mesh): 11 s (bands at 17 k-points) and 13 s (bands at 18 k-points) on 4 vCPUs (AMD EPYC).", "Our DFT code, HSE06 single point with band energies, 2 runs (12 atoms, 3×3×3 k-mesh): 45 s (bands at 3 k-points) and 54 s (bands at 1 k-point) on 16 vCPUs (AMD EPYC).", "Our DFT code, r²SCAN single point with band energies (12 atoms, 4×4×4 k-mesh, bands at 4 k-points): 11 s on 4 vCPUs (AMD EPYC).", "Our DFT code, r²SCAN DFPT Γ-point phonons, permittivity and Born charges with their ground state (12 atoms, 3×3×3 k-mesh, further k-points of its own for the field's response): 36 s on 16 vCPUs (AMD EPYC).", "pydefect, finite-size charge corrections, 18 runs: 2 to 3 s each on 4 vCPUs, summing to 38 s.", "Its runs, timed or not, include those on the perfect crystal, and the semilocal search for the defect's structures."]}}